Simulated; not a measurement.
{"material": "amorphous Ta₇₂Ga₁₇Hf₁₁ oxide", "nominal_atomic_percent": {"Ga": 5.19, "Hf": 3.36, "O": 69.47, "Ta": 21.98}, "how_its_cells_were_made": "The learned potential PET-MAD-S 1.6 cooled 6 melts of about 100 atoms (starting temperature 4200 to 4400 K) at 93 to 98 K/ps, with its pressure corrected to DFT's, to 45% of their starting temperature, and then to 300 K in a few ps. VASP, in r²SCAN+rVV10 without spin, then relaxed each glass's atoms and volume at 0 K. Springs kept the hot anions from pairing. So fast a quench leaves more disorder than a real glass has, and the composition may really crystallise or unmix.", "cell": "Number 1 of 6. One cell's values scatter about the glass's.", "atoms_in_the_cell": {"Ga": 5, "Hf": 3, "O": 71, "Ta": 23}, "structure": {"method": "A learned potential's quench, last relaxed in r²SCAN+rVV10 by our DFT code.", "cubic_cell_side_angstrom": 11.116, "positions_angstrom": {"Ga": [[5.17, 10.47, 10.11], [2.92, 5.31, 5.77], [5.37, 3.56, 7.07], [10.45, 6.8, 2.12], [1.81, 1.99, 7.08]], "Hf": [[8.38, 1.4, 2.85], [4.0, 9.35, 3.87], [6.59, 5.42, 4.84]], "O": [[9.24, 10.92, 9.44], [9.35, 2.18, 8.28], [7.75, 8.5, 0.86], [10.5, 7.22, 0.34], [10.21, 4.49, 7.34], [8.24, 3.51, 10.31], [10.31, 9.92, 0.55], [8.42, 10.23, 4.65], [8.1, 0.3, 1.05], [4.4, 6.08, 9.88], [0.99, 10.47, 8.59], [3.25, 1.78, 3.84], [9.52, 10.88, 7.03], [1.49, 8.58, 6.7], [4.31, 10.68, 8.52], [1.74, 0.28, 1.21], [5.95, 6.5, 1.1], [6.14, 3.53, 4.07], [0.19, 1.13, 6.61], [7.2, 5.55, 2.87], [2.25, 3.29, 5.91], [8.92, 8.56, 9.37], [11.05, 3.85, 4.37], [10.84, 3.89, 10.9], [9.03, 1.67, 4.75], [8.32, 8.47, 6.84], [7.6, 3.17, 1.91], [2.43, 7.29, 10.99], [3.55, 7.8, 2.2], [2.98, 7.05, 4.64], [3.13, 8.39, 8.78], [4.91, 4.98, 6.01], [0.71, 1.18, 4.3], [10.69, 9.39, 4.95], [2.56, 4.58, 3.92], [2.89, 0.51, 6.82], [7.14, 7.41, 4.61], [4.04, 9.43, 6.21], [2.93, 5.77, 7.56], [9.04, 7.78, 2.98], [10.07, 0.11, 2.94], [10.22, 7.08, 5.28], [9.0, 5.7, 9.32], [6.68, 10.79, 7.16], [5.81, 8.7, 2.95], [10.9, 1.19, 10.6], [4.96, 11.04, 4.73], [6.51, 0.93, 3.16], [4.73, 2.68, 2.18], [4.5, 3.29, 8.63], [9.54, 5.23, 1.8], [1.29, 5.38, 1.59], [1.1, 2.15, 8.73], [2.05, 9.34, 4.12], [0.55, 6.95, 8.79], [0.85, 7.09, 3.13], [6.95, 10.2, 9.72], [9.99, 2.22, 1.68], [7.12, 3.95, 7.53], [1.61, 2.74, 2.05], [3.77, 5.2, 1.26], [3.97, 10.82, 2.45], [3.06, 2.8, 0.01], [5.72, 4.02, 0.13], [4.8, 5.65, 3.38], [5.21, 1.97, 6.1], [1.07, 5.96, 5.73], [4.52, 0.68, 0.05], [8.5, 5.06, 5.29], [4.86, 8.93, 11.0], [2.21, 4.82, 10.03]], "Ta": [[4.88, 0.01, 6.64], [11.0, 0.44, 1.2], [4.18, 4.14, 10.23], [1.58, 2.79, 4.04], [4.23, 7.33, 0.41], [8.8, 8.47, 4.95], [5.18, 1.85, 4.02], [8.18, 9.98, 8.0], [2.43, 6.64, 9.09], [10.05, 7.12, 9.72], [3.45, 1.18, 1.46], [5.67, 4.5, 2.06], [9.13, 3.71, 0.86], [8.7, 3.88, 8.49], [10.77, 0.88, 8.62], [2.74, 6.11, 2.81], [1.05, 7.93, 4.97], [2.49, 9.79, 7.71], [10.38, 5.11, 5.6], [10.24, 0.29, 5.09], [1.43, 3.93, 0.46], [8.45, 10.01, 11.09], [7.08, 7.52, 2.4]]}}, "density": {"method": "The volume that VASP's r²SCAN+rVV10 gave after the learned potential's quench.", "known_error": "It was 4% from the measured density (root mean square) in 45 oxide glasses and dense films.", "g_per_cm3": 7.47}, "thermal_conductivity": {"method": "Calculated by the harmonic theory of Allen and Feldman, in r²SCAN+rVV10 without spin, by our plane-wave PAW DFT code. That relaxed the cell's atoms again at its volume, to 0.003 eV/Å, and found its force constants by perturbation theory, at 500 eV and Γ. They were interpolated to 4×4×4 wavevectors, with the long-ranged forces of the Born charges. A mode's diffusivity sums its couplings to the others by the heat flux, and we gave that sum's delta function a Gaussian's standard deviation of 1.1 meV, which is four spacings of the lower half of the modes. The modes have Bose–Einstein statistics, and the structure is frozen at every temperature. Anharmonicity, the long free paths of sound waves, any electrons' heat and a film's interfaces are left out.", "known_error": "It usually reads low, and it failed its check on films. For about 55 bulk oxide glasses at room temperature, it gave a median 0.8 of the measured value, and 0.65 to 1.1 for eight in ten. About a quarter of those were measured as diffusivities, which we multiplied by our own heat capacities. For 19 oxide and nitride films the median was 0.8 too, but that range was 0.5 to 1.6, and it predicted the changes between one laboratory's films no better than assuming none. In–Zn and In–Ga–Zn oxides read 0.45 to 0.75, and no oxide of Hf or Zr could be checked. Other temperatures are nearly unchecked, and the cold values can be much lower still, as Si₃N₄'s was at 100 K.", "cautions": ["Some of these results are doubtful; see the notes after them."], "at_300_k_w_per_m_k": 0.673, "along_x_y_and_z_at_300_k_w_per_m_k": [0.684, 0.632, 0.704], "by_temperature_w_per_m_k": {"100 K": 0.345, "150 K": 0.466, "200 K": 0.555, "250 K": 0.622, "300 K": 0.673, "400 K": 0.741, "500 K": 0.781, "600 K": 0.806}, "notes_on_the_results": {"cautions": ["In this cell, some interpolated modes away from Γ are imaginary, and are left out."]}}, "dielectric_response": {"method": "Perturbation theory in r²SCAN+rVV10 by our DFT code, on a shifted 2×2×2 mesh, with the ions' part from the harmonic modes at Γ. One soft mode can dominate that part in a cell.", "known_error": "These weren't themselves checked against measurements. In 356 oxide cells both constants were a median 2% above those of a method in VASP, whose static constant erred by about 25% against measured oxides. That one was 1.6 to 1.8 times too high for five of nine films with much La or Zr, and only 0.4 to 0.6 of the four highest measured constants, those of Nb₂O₅, SrTa₂O₆, LaLuO₃ and a bismuth borate.", "electronic_dielectric_constant": 4.17, "static_dielectric_constant": 16.1, "mean_born_charges_e": {"Ga": 3.52, "Hf": 5.41, "O": -2.38, "Ta": 5.87}}, "run_times": ["r²SCAN+rVV10 relaxation, perturbation theory with a field and Allen–Feldman sums in our DFT code (102 atoms): 592 s on 16 vCPUs (AMD EPYC)."]}